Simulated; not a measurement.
{"formula": "PtTe2", "space_group": "P6_3mc", "property": "one free layer's structure and bands, and the energy to peel it off the crystal", "method": {"name": "r²SCAN+rVV10, with HSE06 for the gap that is marked so", "program": "dft", "known_error": "In our tests its exfoliation energies lay within the wide scatter of measurements for three crystals and 35% under the one measurement for a fourth, the gaps of 11 monolayers were on average a fifth narrower than tunnelling spectra give on a substrate (which itself narrows them), and the ionisation energies of three dichalcogenides were within 0.15 eV of the usual values on a substrate, so that with the narrow gaps their affinities came out 0.4 to 0.6 eV too large, while wide-gap BN's ionisation energy was 1.5 eV too small. Those tests were all without HSE06."}, "notes": ["The layer's other figures leave out spin–orbit coupling.", "The shortest contact between the crystal's layers is Te–Te.", "The layer was relaxed with about 14 Å of vacuum between its images, keeping its symmetry, and wasn't tested for distortions or unstable vibrations. Its cell is converged to about 0.3% by its stress, with any steps made between relaxations in fixed cells.", "The space group and the ground state are the bulk crystal's, as are the sizes of the errors in the later notes, though their warnings about the method hold for the layer too."], "caution": "Some of these results are doubtful; see the notes after them.", "values": {"exfoliation_energy_meV_per_Å2": 24.4, "exfoliation_energy_meV_per_atom": 113, "layer_band_gap_eV": 0.78, "layer_gap_is_direct": false, "layer_least_direct_gap_eV": 1.34, "layer_valence_top_at": "Γ", "layer_conduction_bottom_at": "a point 0.7 of the way from Γ to K", "layer_band_gap_hse06_eV": 1.05, "layer_band_gap_with_spin_orbit_eV": 0.4, "layer_ionisation_energy_eV": 4.91, "layer_electron_affinity_eV": 4.12, "layer_magnetic_order": "none", "layer_thickness_between_outermost_nuclei_Å": 2.81, "layer_strain_when_freed_percent": -0.9, "layer_spacing_in_the_crystal_Å": 5.74, "shortest_contact_between_layers_Å": 3.75}, "structure": {"free_layer": {"layer_group_in_its_standard_setting": "p-3m1", "cell": {"a": 3.96, "b": 3.96, "gamma": 120.0}, "columns": ["element", "x", "y", "height_Å"], "atoms": [["Pt", 0.0, 0.0, 0.0], ["Te", 0.6667, 0.3333, -1.404], ["Te", 0.3333, 0.6667, 1.404]], "relaxed_in": "r²SCAN+rVV10"}, "bulk_crystal": {"cell": {"a": 3.996, "c": 11.471}, "sites": [["Pt", "2b", "1/3", "2/3", 0], ["Te", "2a", 0, 0, 0.1213], ["Te", "2b", "1/3", "2/3", 0.3795]], "relaxed_in": "r²SCAN+rVV10", "starting_structure": "a calculated one from the Open Quantum Materials Database"}}, "ground_state": {"method": "r²SCAN+rVV10", "program": "dft", "energy_above_hull_meV_per_atom": 13, "magnetic_order": "none"}, "notes_on_the_results": {"notes": ["Where the edges lie is less sure than the gap, since other valleys may come close.", "In HSE06, by the DFT code, at the same positions and without spin–orbit coupling, the layer's gap is 1.05 eV, indirect by 0.56 eV. The crystal's gap in HSE06 is zero.", "In the DFT code's r²SCAN+rVV10, the layer's gap is 0.40 eV with spin–orbit coupling and 0.78 eV without.", "The remaining notes are on the crystal's structure and ground state.", "The crystal's relaxation began in space group Cmc2_1 with 6 atoms in the primitive cell, and ended within 0.03 Å of the higher symmetry of space group P6_3mc.", "The crystal lies 13 meV per atom above another structure of this formula, a measured one (COD 1537197) in space group P-3m1."]}, "run_times": {"this_property": ["r²SCAN+rVV10 single point, 2 runs (6 atoms, 1,176 k-points): 17 to 32 s each on 16 vCPUs (AMD EPYC).", "r²SCAN+rVV10 single point, 3 runs (3 atoms, cell with vacuum): from 7 s (64 k-points) to 20 s (196 k-points) on 4 vCPUs (AMD EPYC), summing to 35 s.", "r²SCAN+rVV10 relaxation in a fixed cell, 3 runs (3 atoms, 196 k-points, cell with vacuum): from 11 s (2 steps) to 15 s (4 steps) on 4 vCPUs (AMD EPYC), summing to 39 s.", "r²SCAN+rVV10 single point with band energies, 6 runs (3 atoms, 64 k-points, cell with vacuum): from 7 s (bands at 11 k-points) to 12 s (bands at 52 k-points) on 4 vCPUs (AMD EPYC), summing to 62 s.", "HSE06 single point with band energies, 2 runs: 21 s (3 atoms, 98 k-points, bands at 5 k-points, cell with vacuum) and 35 s (6 atoms, 96 k-points, bands at 6 k-points) on 16 vCPUs (AMD EPYC).", "HSE06 single point, 2 runs: 16 s (3 atoms, 98 k-points, cell with vacuum) and 17 s (6 atoms, 96 k-points) on 16 vCPUs.", "r²SCAN+rVV10+SOC single point with band energies (3 atoms, 98 k-points, bands at 12 k-points, cell with vacuum): 18 s on 4 vCPUs (AMD EPYC).", "r²SCAN+rVV10+SOC single point with band energies (3 atoms, 98 k-points, with a search for the band edges over many further k-points, cell with vacuum): 8 s on 16 vCPUs (AMD EPYC).", "Together these used 49 vCPU-minutes."]}}